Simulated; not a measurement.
{"formula": "Sn2TeSe6", "space_group": "C2/m", "property": "point defect", "of": {"defect": "Al on Sn's site"}, "method": {"name": "HSE06 supercell at one k-point, with the atoms held where r²SCAN+rVV10 left them after a search in PBEsol, and corrected for its size", "program": "VASP 6.6.1, with our DFT code for the band gap and the permittivities, and pydefect 0.10.1 for the correction"}, "notes": ["Charges from +1 to −1 were calculated, in a supercell of 54 atoms whose images lie 11.6 Å apart. There, at one mean-value k-point, away from Γ, VASP relaxed nine defect structures with PBEsol, and then, with r²SCAN+rVV10, the best at each charge that the defect held. A relaxation stops, often at its first step in the second functional, once it is predicted to gain under 4 meV more in the first or 8 meV in the second, and that gain is counted. One that runs out of steps may have up to 50 meV left. The size correction (after Kumagai and Oba) uses a static permittivity of 9 to 66 by axis.", "Only the nearest neighbours are listed, so longer bonds may be left out.", "A shallow level's depth isn't the hybrid's own, since the model takes its mass and permittivity from the study in r²SCAN."], "caution": "Some of these results are doubtful; see the notes after them.", "structure": {"cell": {"a": 16.674, "b": 3.864, "c": 7.734, "beta": 103.06}, "sites": [["Sn", "4i", 0.3327, 0, 0.6649], ["Te", "2a", 0, 0, 0], ["Se", "4i", 0.1725, 0, 0.0898], ["Se", "4i", 0.166, 0, 0.5824], ["Se", "4i", 0.5002, 0, 0.7376]], "relaxed_in": "r²SCAN+rVV10", "starting_structure": "a calculated one from the Alexandria database"}, "values": {"host_band_gap_eV": 0.59, "stable_charges": [0, -1], "transition_levels": [{"charges": "0/-1", "above_valence_band_eV": 0.01, "below_conduction_band_eV": 0.58, "kind": "shallow acceptor"}]}, "ground_state": {"method": "r²SCAN+rVV10", "program": "our DFT code", "energy_above_hull_meV_per_atom": 8, "magnetic_order": "none"}, "notes_on_the_results": {"notes": ["VASP then ran HSE06 on two of the defect's structures and on the perfect cell, with the atoms held. Those are the states that were stable in r²SCAN or might become so, and the hybrid hasn't tested any other charge. The valence-band top is the perfect cell's highest level, moved by r²SCAN's step from its k-point to the true top, and the gap of 0.6 eV is HSE06's by our DFT code. These values leave out spin–orbit coupling, which hardly changes the ground state's gap.", "As the Fermi level rises through the gap, the defect's charge goes from 0 to −1. (0/−1) is shallow: no deeper state of its hole was found, and a hydrogen-like model with a calculated band mass of 0.55 free-electron masses binds it by roughly 0.01 eV. No positive state was found to be stable in the gap.", "Counting from the valence-band top, the study from r²SCAN+rVV10's energies, in the same gap, has (0/−1) shallow, about 0.01 eV from the valence-band top by a hydrogen-like model.", "At a charge of −1, it has 6 Se at 2.57 to 2.61 Å, where Sn had 6 Se at 2.72 Å.", "In HSE06 some of the charge is in a band at a charge of 0, so that state is left out.", "These further numbers aren't settled. A state at a charge of 0 isn't counted, since some of the charge is in a band. If it is counted, then by HSE06's own states, at 0 and −1, (0/−1) lies 0.14 eV inside the valence band. The energy of so spread a hole depends on the cell. At its one k-point, the perfect crystal's highest filled level lies 0.36 eV below the valence-band top, and the hole gains up to 0.09 eV by exchange with itself.", "The remaining notes are on the crystal's structure and ground state.", "In r²SCAN+rVV10, a gap as narrow as this crystal's is often half the real one, or less."], "on_the_method": {"known_error": "Only two deep acceptors' levels were checked, which were 0.06 and 0.13 eV deeper than measured."}}, "run_times": {"this_property": ["Our DFT code, r²SCAN single point, 2 runs (9 atoms): 8 s (36 k-points) and 15 s (160 k-points) on 4 vCPUs (AMD EPYC).", "Our DFT code, r²SCAN single point with band energies (9 atoms, 96 k-points, bands at 170 k-points): 19 s on 16 vCPUs (AMD EPYC).", "Our DFT code, r²SCAN single point with band energies (9 atoms, 96 k-points, bands at 53 k-points): 19 s on 4 vCPUs (AMD EPYC).", "Our DFT code, HSE06 single point with band energies (9 atoms, 80 k-points, bands at 6 k-points): 4.0 min on 16 vCPUs (Intel Xeon).", "Our DFT code, r²SCAN single point with band energies (9 atoms, 96 k-points, bands at 4 k-points): 20 s on 4 vCPUs (Intel Xeon).", "Our DFT code, r²SCAN DFPT Γ-point phonons, permittivity and Born charges with their ground state (9 atoms, 96 k-points, 288-point k-mesh for the density and further k-points of its own for the field's response): 4.3 min on 16 vCPUs (Intel Xeon).", "pydefect, finite-size charge corrections, 15 runs: 2 to 4 s each on 4 vCPUs, summing to 36 s.", "Its runs, timed or not, include those on the perfect crystal, and the semilocal search for the defect's structures."]}}